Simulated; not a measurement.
{"material": "Pt(001) on WC-ended W₂C(110) (ζ-Fe₂N structure)", "family": "metal films on ceramics with which they would react", "design": {"metal": "Pt(001)", "substrate": "W2C(110):WC"}, "interface": "Pt(001) on WC-ended W₂C(110) (ζ-Fe₂N structure)", "metal_structure": "fcc", "model": "A clean film on a clean face, at 0 K. It is strained to a common cell with at least six of its atoms to a layer, and never to a smaller one or a multiple of that, even where the two lattices match, so it usually meets the face at many different sites. The work of adhesion is the work to part them, or twice the metal's surface energy if that is less. The contact angle follows from it by the Young–Dupré equation.", "method": "r²SCAN+rVV10 with PAW at 450 eV, in the DFT code. The learned potential PET-MAD searched for the face's reconstruction and the film's placing, and DFT relaxed the lowest that it found, with the ceramic's lower half held and the film's outer layers rigid. There is no dipole correction. Each material's crystal and surface energy, and an insulator's band edges, were calculated once beforehand, and aren't among this design's timed runs.", "check_against_measurements": {"summary": "This method failed its check. On 45 pairs that would react, changes in the work of adhesion were 1.3 J/m² from those of liquid drops, mostly read at second hand, where 0.45 was allowed and predicting none gives 0.94. Under half of the large changes had the right sign. The drops' works were divided by 0.78, for temperature. A real drop lies on the products of its reaction, while this film lies on the unreacted crystal. The angle was not scored, and the height and any barrier are unchecked.", "properties": {}}, "warnings": ["This face's ending names its highest atoms, or an ionic crystal's highest cation, which needn't make up its whole outer plane."], "work_of_adhesion_J_per_m2": 4.74, "work_to_part_J_per_m2": 4.74, "work_to_part_before_sides_relax_J_per_m2": 6.35, "work_to_part_by_PET_MAD_J_per_m2": 3.95, "given_back_as_sides_relax_J_per_m2": {"film": 1.29, "ceramic": 0.32}, "contact_angle_degrees": 26, "metal_surface_energy_J_per_m2": 2.5, "ceramic_surface_energy_mean_of_both_faces_J_per_m2": 3.34, "first_layer_above_highest_ceramic_atom_angstrom": 1.53, "first_layer_to_nearest_ceramic_atom": {"Pt–W": {"least_angstrom": 2.47, "mean_angstrom": 2.69, "film_atoms": 16, "film_atoms_near_the_least": 16, "near_means_within_angstrom": 0.35}, "Pt–C": {"least_angstrom": 2.01, "mean_angstrom": 2.47, "film_atoms": 16, "film_atoms_near_the_least": 10, "near_means_within_angstrom": 0.35}}, "in_the_top_angstrom_of_a_cell_of_the_bare_face": "2 C and 2 W", "area_angstrom2": 119.7, "film_principal_strains": [-0.0075, -0.022], "angle_as_laid_between_film_shortest_in_plane_bond_and_face_shortest_repeat_degrees": 44.6, "k_mesh": [3, 2, 1], "crystals": ["W₂C is indexed in Pbcn, with a = 4.710 Å, b = 6.064 Å, c = 5.195 Å, as DFT relaxed it. It started from the Materials Project's entry mp-2034, which PET-MAD relaxed first."], "structure_relaxed_by_PET_MAD": {"cell_angstrom": [[-7.679, 0.0, 0.0], [0.0, -15.585, 0.0], [0.0, 0.0, 29.231]], "elements": ["W", "W", "W", "W", "W", "W", "C", "C", "C", "C", "C", "C", "C", "C", "C", "C", "C", "C", "W", "W", "W", "W", "W", "W", "W", "W", "W", "W", "W", "W", "W", "W", "W", "W", "W", "W", "W", "W", "W", "W", "W", "W", "C", "C", "C", "C", "C", "C", "C", "C", "C", "C", "C", "C", "W", "W", "W", "W", "W", "W", "W", "W", "W", "W", "W", "W", "W", "W", "W", "W", "W", "W", "W", "W", "W", "W", "W", "W", "C", "C", "C", "C", "C", "C", "C", "C", "C", "C", "C", "C", "W", "W", "W", "W", "W", "W", "W", "W", "W", "W", "W", "W", "W", "W", "W", "W", "W", "W", "Pt", "Pt", "Pt", "Pt", "Pt", "Pt", "Pt", "Pt", "Pt", "Pt", "Pt", "Pt", "Pt", "Pt", "Pt", "Pt", "Pt", "Pt", "Pt", "Pt", "Pt", "Pt", "Pt", "Pt", "Pt", "Pt", "Pt", "Pt", "Pt", "Pt", "Pt", "Pt", "Pt", "Pt", "Pt", "Pt", "Pt", "Pt", "Pt", "Pt", "Pt", "Pt", "Pt", "Pt", "Pt", "Pt", "Pt", "Pt", "Pt", "Pt", "Pt", "Pt", "Pt", "Pt", "Pt", "Pt", "Pt", "Pt", "Pt", "Pt", "Pt", "Pt", "Pt", "Pt"], "positions_angstrom": [[-4.642, -8.372, 5.8], [-4.642, -3.177, 5.8], [-4.642, -13.567, 5.8], [-0.802, -9.812, 5.801], [-0.802, -4.616, 5.801], [-0.802, -15.007, 5.801], [-6.541, -9.176, 5.5], [-6.541, -3.981, 5.5], [-6.541, -14.371, 5.5], [-2.702, -9.008, 5.501], [-2.702, -3.813, 5.501], [-2.702, -14.203, 5.501], [-4.028, -6.5, 6.342], [-4.028, -1.305, 6.342], [-4.028, -11.696, 6.342], [-0.188, -6.488, 6.342], [-0.188, -1.293, 6.342], [-0.188, -11.684, 6.342], [-5.946, -5.66, 6.638], [-5.946, -0.465, 6.638], [-5.946, -10.856, 6.638], [-2.106, -7.328, 6.638], [-2.106, -2.133, 6.638], [-2.106, -12.524, 6.638], [-3.294, -10.022, 7.41], [-3.294, -4.827, 7.41], [-3.294, -15.217, 7.41], [-7.132, -8.162, 7.411], [-7.132, -2.967, 7.411], [-7.132, -13.358, 7.411], [-4.407, -7.373, 8.35], [-4.407, -2.178, 8.35], [-4.407, -12.568, 8.35], [-0.568, -5.616, 8.35], [-0.568, -0.42, 8.35], [-0.568, -10.811, 8.35], [-5.637, -9.985, 9.237], [-5.637, -4.79, 9.237], [-5.637, -15.181, 9.237], [-1.797, -8.198, 9.237], [-1.797, -3.002, 9.237], [-1.797, -13.393, 9.237], [-3.704, -9.118, 9.292], [-3.704, -3.923, 9.292], [-3.704, -14.313, 9.292], [-7.544, -9.065, 9.292], [-7.544, -3.87, 9.292], [-7.544, -14.261, 9.292], [-1.036, -6.494, 10.202], [-1.036, -1.299, 10.202], [-1.036, -11.689, 10.202], [-4.876, -6.494, 10.202], [-4.876, -1.299, 10.202], [-4.876, -11.689, 10.202], [-2.965, -5.617, 10.249], [-2.965, -0.422, 10.249], [-2.965, -10.812, 10.249], [-6.804, -7.371, 10.249], [-6.804, -2.176, 10.249], [-6.804, -12.566, 10.249], [-0.295, -9.968, 11.18], [-0.292, -4.768, 11.177], [-0.294, -15.17, 11.182], [-4.129, -8.219, 11.176], [-4.136, -3.019, 11.178], [-4.132, -13.4, 11.18], [-1.533, -7.355, 12.077], [-1.537, -2.172, 12.076], [-1.557, -12.547, 12.071], [-5.37, -5.635, 12.077], [-5.391, -0.44, 12.071], [-5.371, -10.817, 12.075], [-2.693, -10.006, 13.04], [-2.69, -4.819, 12.987], [-2.716, -15.19, 12.964], [-6.526, -8.171, 12.987], [-6.534, -2.984, 13.036], [-6.556, -13.381, 12.964], [-0.762, -9.096, 12.996], [-0.773, -3.894, 13.023], [-0.784, -14.297, 13.004], [-4.611, -9.095, 13.025], [-4.605, -3.895, 12.995], [-4.626, -14.274, 13.002], [-4.263, -6.473, 15.722], [-4.388, -1.244, 15.813], [-4.359, -11.605, 15.845], [-0.426, -6.516, 15.724], [-0.526, -1.383, 15.827], [-0.543, -11.735, 15.806], [-7.638, -5.642, 13.895], [-7.65, -0.485, 13.909], [-7.595, -10.863, 13.864], [-3.795, -7.346, 13.9], [-3.761, -2.125, 13.862], [-3.809, -12.508, 13.925], [-5.196, -9.925, 14.829], [-5.098, -4.744, 14.816], [-5.225, -15.166, 14.785], [-1.256, -8.24, 14.812], [-1.357, -3.067, 14.828], [-1.385, -13.402, 14.782], [-6.146, -7.32, 15.608], [-6.191, -2.25, 15.652], [-6.253, -12.598, 15.592], [-2.306, -5.664, 15.619], [-2.421, -0.4, 15.584], [-2.349, -10.733, 15.659], [-9.722, -16.08, 18.013], [-7.54, -14.982, 16.433], [-9.621, -20.069, 17.86], [-7.871, -18.056, 17.614], [-5.06, -15.835, 17.511], [-11.364, -13.601, 16.447], [-9.71, -24.167, 17.427], [-7.765, -22.105, 17.72], [-5.88, -19.959, 17.435], [-11.29, -18.666, 16.417], [-8.865, -28.324, 17.504], [-7.446, -25.486, 16.42], [-5.799, -24.047, 17.862], [-11.612, -21.999, 17.72], [-5.88, -27.997, 18.013], [-11.711, -26.042, 17.605], [-11.561, -16.212, 19.847], [-9.623, -14.141, 19.702], [-11.651, -20.033, 19.717], [-9.676, -18.146, 19.79], [-7.69, -16.182, 19.752], [-5.781, -14.367, 19.691], [-11.494, -24.07, 19.702], [-9.668, -22.051, 19.755], [-7.656, -20.029, 19.711], [-5.779, -18.055, 19.512], [-11.532, -27.916, 19.753], [-9.624, -26.046, 19.514], [-7.817, -24.068, 19.72], [-5.828, -22.049, 19.753], [-7.723, -27.881, 19.848], [-5.835, -25.948, 19.8], [-9.647, -16.203, 21.768], [-7.727, -14.255, 21.768], [-9.647, -20.099, 21.768], [-7.727, -18.151, 21.768], [-5.808, -16.203, 21.768], [-11.567, -14.255, 21.768], [-9.647, -23.996, 21.768], [-7.727, -22.047, 21.768], [-5.808, -20.099, 21.768], [-11.567, -18.151, 21.768], [-9.647, -27.892, 21.768], [-7.727, -25.944, 21.768], [-5.808, -23.996, 21.768], [-11.567, -22.047, 21.768], [-5.808, -27.892, 21.768], [-11.567, -25.944, 21.768], [-11.567, -16.203, 23.731], [-9.647, -14.255, 23.731], [-11.567, -20.099, 23.731], [-9.647, -18.151, 23.731], [-7.727, -16.203, 23.731], [-5.808, -14.255, 23.731], [-11.567, -23.996, 23.731], [-9.647, -22.047, 23.731], [-7.727, -20.099, 23.731], [-5.808, -18.151, 23.731], [-11.567, -27.892, 23.731], [-9.647, -25.944, 23.731], [-7.727, -23.996, 23.731], [-5.808, -22.047, 23.731], [-7.727, -27.892, 23.731], [-5.808, -25.944, 23.731]]}, "structure_relaxed_by_DFT": {"cell_angstrom": [[-7.679, 0.0, 0.0], [0.0, -15.585, 0.0], [0.0, 0.0, 29.231]], "elements": ["W", "W", "W", "W", "W", "W", "C", "C", "C", "C", "C", "C", "C", "C", "C", "C", "C", "C", "W", "W", "W", "W", "W", "W", "W", "W", "W", "W", "W", "W", "W", "W", "W", "W", "W", "W", "W", "W", "W", "W", "W", "W", "C", "C", "C", "C", "C", "C", "C", "C", "C", "C", "C", "C", "W", "W", "W", "W", "W", "W", "W", "W", "W", "W", "W", "W", "W", "W", "W", "W", "W", "W", "W", "W", "W", "W", "W", "W", "C", "C", "C", "C", "C", "C", "C", "C", "C", "C", "C", "C", "W", "W", "W", "W", "W", "W", "W", "W", "W", "W", "W", "W", "W", "W", "W", "W", "W", "W", "Pt", "Pt", "Pt", "Pt", "Pt", "Pt", "Pt", "Pt", "Pt", "Pt", "Pt", "Pt", "Pt", "Pt", "Pt", "Pt", "Pt", "Pt", "Pt", "Pt", "Pt", "Pt", "Pt", "Pt", "Pt", "Pt", "Pt", "Pt", "Pt", "Pt", "Pt", "Pt", "Pt", "Pt", "Pt", "Pt", "Pt", "Pt", "Pt", "Pt", "Pt", "Pt", "Pt", "Pt", "Pt", "Pt", "Pt", "Pt", "Pt", "Pt", "Pt", "Pt", "Pt", "Pt", "Pt", "Pt", "Pt", "Pt", "Pt", "Pt", "Pt", "Pt", "Pt", "Pt"], "positions_angstrom": [[-4.642, -8.372, 5.8], [-4.642, -3.177, 5.8], [-4.642, -13.567, 5.8], [-0.802, -9.812, 5.801], [-0.802, -4.616, 5.801], [-0.802, -15.007, 5.801], [-6.541, -9.176, 5.5], [-6.541, -3.981, 5.5], [-6.541, -14.371, 5.5], [-2.702, -9.008, 5.501], [-2.702, -3.813, 5.501], [-2.702, -14.203, 5.501], [-4.028, -6.5, 6.342], [-4.028, -1.305, 6.342], [-4.028, -11.696, 6.342], [-0.188, -6.488, 6.342], [-0.188, -1.293, 6.342], [-0.188, -11.684, 6.342], [-5.946, -5.66, 6.638], [-5.946, -0.465, 6.638], [-5.946, -10.856, 6.638], [-2.106, -7.328, 6.638], [-2.106, -2.133, 6.638], [-2.106, -12.524, 6.638], [-3.294, -10.022, 7.41], [-3.294, -4.827, 7.41], [-3.294, -15.217, 7.41], [-7.132, -8.162, 7.411], [-7.132, -2.967, 7.411], [-7.132, -13.358, 7.411], [-4.407, -7.373, 8.35], [-4.407, -2.178, 8.35], [-4.407, -12.568, 8.35], [-0.568, -5.616, 8.35], [-0.568, -0.42, 8.35], [-0.568, -10.811, 8.35], [-5.637, -9.985, 9.237], [-5.637, -4.79, 9.237], [-5.637, -15.181, 9.237], [-1.797, -8.198, 9.237], [-1.797, -3.002, 9.237], [-1.797, -13.393, 9.237], [-3.704, -9.118, 9.292], [-3.704, -3.923, 9.292], [-3.704, -14.313, 9.292], [-7.544, -9.065, 9.292], [-7.544, -3.87, 9.292], [-7.544, -14.261, 9.292], [-1.036, -6.494, 10.202], [-1.036, -1.299, 10.202], [-1.036, -11.689, 10.202], [-4.876, -6.494, 10.202], [-4.876, -1.299, 10.202], [-4.876, -11.689, 10.202], [-2.965, -5.617, 10.249], [-2.965, -0.422, 10.249], [-2.965, -10.812, 10.249], [-6.804, -7.371, 10.249], [-6.804, -2.176, 10.249], [-6.804, -12.566, 10.249], [-0.293, -9.967, 11.153], [-0.302, -4.764, 11.152], [-0.296, -15.17, 11.161], [-4.14, -8.223, 11.152], [-4.133, -3.021, 11.154], [-4.134, -13.402, 11.161], [-1.536, -7.325, 12.088], [-1.54, -2.136, 12.098], [-1.56, -12.515, 12.09], [-5.376, -5.663, 12.089], [-5.399, -0.472, 12.09], [-5.378, -10.85, 12.098], [-2.697, -9.976, 13.036], [-2.695, -4.796, 12.973], [-2.708, -15.173, 12.953], [-6.533, -8.192, 12.971], [-6.538, -3.011, 13.034], [-6.548, -13.395, 12.952], [-0.779, -9.086, 12.983], [-0.793, -3.879, 13.013], [-0.788, -14.292, 12.99], [-4.63, -9.108, 13.013], [-4.62, -3.901, 12.985], [-4.629, -14.278, 12.989], [-4.263, -6.527, 15.664], [-4.384, -1.294, 15.745], [-4.341, -11.651, 15.804], [-0.42, -6.456, 15.663], [-0.506, -1.335, 15.795], [-0.539, -11.682, 15.739], [-7.648, -5.664, 13.815], [-7.635, -0.508, 13.861], [-7.607, -10.887, 13.793], [-3.807, -7.322, 13.817], [-3.772, -2.098, 13.792], [-3.796, -12.48, 13.868], [-5.197, -9.949, 14.826], [-5.037, -4.786, 14.809], [-5.212, -15.189, 14.76], [-1.195, -8.197, 14.806], [-1.361, -3.039, 14.828], [-1.372, -13.374, 14.759], [-6.156, -7.339, 15.571], [-6.212, -2.284, 15.59], [-6.266, -12.614, 15.519], [-2.315, -5.651, 15.576], [-2.43, -0.374, 15.511], [-2.369, -10.694, 15.59], [-9.779, -16.061, 17.956], [-7.57, -14.978, 16.47], [-9.72, -20.128, 17.863], [-7.992, -18.125, 17.492], [-5.07, -15.93, 17.444], [-11.398, -13.595, 16.484], [-9.804, -24.152, 17.391], [-7.846, -22.122, 17.658], [-5.964, -19.977, 17.4], [-11.301, -18.694, 16.4], [-8.881, -28.22, 17.439], [-7.457, -25.454, 16.404], [-5.879, -24.006, 17.864], [-11.689, -22.008, 17.659], [-5.936, -28.052, 17.962], [-11.827, -26.011, 17.488], [-11.609, -16.224, 19.79], [-9.679, -14.13, 19.634], [-11.721, -20.011, 19.668], [-9.717, -18.151, 19.701], [-7.738, -16.199, 19.655], [-5.842, -14.403, 19.634], [-11.538, -24.107, 19.646], [-9.726, -22.1, 19.692], [-7.703, -20.015, 19.648], [-5.83, -18.028, 19.321], [-11.574, -27.921, 19.658], [-9.669, -26.094, 19.31], [-7.883, -24.113, 19.667], [-5.889, -22.023, 19.691], [-7.772, -27.891, 19.793], [-5.874, -25.968, 19.706], [-9.699, -16.214, 21.664], [-7.779, -14.266, 21.664], [-9.699, -20.11, 21.664], [-7.779, -18.162, 21.664], [-5.859, -16.214, 21.664], [-11.618, -14.266, 21.664], [-9.699, -24.007, 21.664], [-7.779, -22.058, 21.664], [-5.859, -20.11, 21.664], [-11.618, -18.162, 21.664], [-9.699, -27.903, 21.664], [-7.779, -25.955, 21.664], [-5.859, -24.007, 21.664], [-11.618, -22.058, 21.664], [-5.859, -27.903, 21.664], [-11.618, -25.955, 21.664], [-11.618, -16.214, 23.627], [-9.699, -14.266, 23.627], [-11.618, -20.11, 23.627], [-9.699, -18.162, 23.627], [-7.779, -16.214, 23.627], [-5.859, -14.266, 23.627], [-11.618, -24.007, 23.627], [-9.699, -22.058, 23.627], [-7.779, -20.11, 23.627], [-5.859, -18.162, 23.627], [-11.618, -27.903, 23.627], [-9.699, -25.955, 23.627], [-7.779, -24.007, 23.627], [-5.859, -22.058, 23.627], [-7.779, -27.903, 23.627], [-5.859, -25.955, 23.627]]}, "notes_on_the_results": {"warnings": ["Relaxed from where they part, the two sides would give 4.90 J/m². The work to part is less, since a side lies lower when it's relaxed as it was first made.", "In every placing that PET-MAD tried, some atom left its layer, so this interface is not abrupt.", "By PET-MAD's energies of known phases, these two would react, by 0.25 eV an atom. This is their contact before any new phase has grown."]}, "run_times": ["search of a film's placings with PET-MAD (172 atoms): 275 s on 16 vCPUs (AMD EPYC).", "r²SCAN+rVV10 relaxation of a slab, 6 runs (64 to 172 atoms): 66 to 1,406 s each on 16 vCPUs (AMD EPYC, Intel Xeon)."]}